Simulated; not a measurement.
{"formula": "LaSbS2Br2", "space_group": "P2_1/c", "property": "formation and cohesive energy", "units": {"formation energy": "eV per atom", "cohesive energy": "eV per atom"}, "notes": ["The measured volume is a single paper's, mostly at room temperature, and other papers' can differ from it by 1 or 2%.", "These energies are for 0 K, without zero-point motion, and without spin–orbit coupling unless their method names it.", "The starting structure is a measured one from the Crystallography Open Database, with 48 atoms in the primitive cell.", "A method without structure_from relaxed the crystal itself. Its time sums all of its runs on this crystal, with any search of magnetic orders. A method with structure_from starts from that ground state, whose runs its time leaves out, and so does one with relaxed_again_from, which then relaxes the crystal by its own method. Runs on elements and free atoms, which many crystals share, are mostly left out too. Machines differ, so like runs' times can differ severalfold. K-points are counted before symmetry."], "calculated": {"the local density approximation": [{"method": "LDA", "program": "our DFT code", "notes": ["Its PAW files were made for PBE, and in tests two programs' LDA formation energies typically differed by 0.01 eV per atom, and by 0.02 in oxides."], "values": {"formation energy": -1.353}, "volume_above_measured_percent": -8.5, "vCPU_hours": 0.94, "longest_run": "Our DFT code, LDA single point with band energies (48 atoms, 12 k-points, bands at 38 k-points): 61 s on 16 vCPUs (Intel Xeon)"}], "GGAs": [{"method": "BLYP", "program": "our DFT code", "caution": "Some of these results are doubtful; see the notes after them.", "values": {"formation energy": -1.366}, "volume_above_measured_percent": 39.3, "vCPU_hours": 1.6, "longest_run": "Our DFT code, BLYP relaxation (48 atoms, 12 k-points, 16 steps): 99 s on 16 vCPUs (AMD EPYC)", "notes_on_the_results": {"notes": ["Its relaxation moved far from the starting structure, so its bonding may differ from the real crystal's.", "Its layers, chains or molecules are all but unbound in this functional, so its volume probably depends on where the relaxation stopped."]}}, {"method": "PBE", "program": "VASP 6.6.1", "values": {"formation energy": -1.325}, "volume_above_measured_percent": 8.6}, {"method": "PBE", "program": "our DFT code", "values": {"formation energy": -1.329}, "volume_above_measured_percent": 7.5, "vCPU_hours": 1.6, "longest_run": "Our DFT code, PBE relaxation (48 atoms, 12 k-points, 10 steps): 88 s on 16 vCPUs (Intel Xeon)"}, {"method": "PBEsol", "program": "our DFT code", "values": {"formation energy": -1.337}, "volume_above_measured_percent": -4.3, "vCPU_hours": 1.6, "longest_run": "Our DFT code, PBEsol single point with band energies (48 atoms, 12 k-points, bands at 38 k-points): 2.0 min on 16 vCPUs (Intel Xeon)"}, {"method": "PBEsol", "program": "VASP 6.6.1", "values": {"formation energy": -1.333}, "volume_above_measured_percent": -4.0}, {"method": "revPBE", "program": "our DFT code", "caution": "Some of these results are doubtful; see the notes after them.", "values": {"formation energy": -1.297}, "volume_above_measured_percent": 34.2, "vCPU_hours": 1.8, "longest_run": "Our DFT code, revPBE relaxation (48 atoms, 12 k-points, 14 steps): 3.9 min on 16 vCPUs (Intel Xeon)", "notes_on_the_results": {"notes": ["Its relaxation moved far from the starting structure, so its bonding may differ from the real crystal's.", "Its layers, chains or molecules are all but unbound in this functional, so its volume probably depends on where the relaxation stopped."]}}, {"method": "RPBE", "program": "our DFT code", "caution": "Some of these results are doubtful; see the notes after them.", "values": {"formation energy": -1.298}, "volume_above_measured_percent": 31.7, "vCPU_hours": 1.9, "longest_run": "Our DFT code, RPBE single point with band energies (48 atoms, 9 k-points, bands at 45 k-points): 2.2 min on 16 vCPUs (Intel Xeon)", "notes_on_the_results": {"notes": ["Its relaxation moved far from the starting structure, so its bonding may differ from the real crystal's.", "Its layers, chains or molecules are all but unbound in this functional, so its volume probably depends on where the relaxation stopped."]}}], "GGAs with dispersion forces": [{"method": "BEEF-vdW", "program": "VASP 6.6.1", "values": {"formation energy": -1.372}, "volume_above_measured_percent": 9.2}, {"method": "optB86b-vdW", "program": "VASP 6.6.1", "values": {"formation energy": -1.384}, "volume_above_measured_percent": -2.4}, {"method": "optB88-vdW", "program": "VASP 6.6.1", "values": {"formation energy": -1.413}, "volume_above_measured_percent": -0.2}, {"method": "PBE+D3", "program": "our DFT code", "values": {"formation energy": -1.365}, "volume_above_measured_percent": -3.9, "vCPU_hours": 1.1, "longest_run": "Our DFT code, PBE+D3 single point with band energies (48 atoms, 12 k-points, bands at 33 k-points): 75 s on 16 vCPUs (Intel Xeon)"}, {"method": "rev-vdW-DF2", "program": "VASP 6.6.1", "values": {"formation energy": -1.382}, "volume_above_measured_percent": -1.9}, {"method": "revPBE+D3", "program": "our DFT code", "values": {"formation energy": -1.383}, "volume_above_measured_percent": -6.1, "vCPU_hours": 0.79, "longest_run": "Our DFT code, revPBE+D3 single point with band energies (48 atoms, 12 k-points, bands at 38 k-points): 36 s on 16 vCPUs (AMD EPYC)"}, {"method": "rVV10", "program": "VASP 6.6.1", "values": {"formation energy": -1.371}, "volume_above_measured_percent": 1.0}, {"method": "vdW-DF-cx", "program": "VASP 6.6.1", "values": {"formation energy": -1.372}, "volume_above_measured_percent": -4.2}, {"method": "vdW-DF2", "program": "VASP 6.6.1", "values": {"formation energy": -1.438}, "volume_above_measured_percent": 11.2}, {"method": "vdW-DF3-opt2", "program": "VASP 6.6.1", "values": {"formation energy": -1.383}, "volume_above_measured_percent": -2.8}], "meta-GGAs": [{"method": "LAK", "program": "VASP 6.6.1", "values": {"formation energy": -1.524}, "volume_above_measured_percent": 7.4, "notes_on_the_results": {"notes": ["Its formation energy is from double hcp La (space group P6_3/mmc, antiferromagnetic in LAK, unlike the real metal), rhombohedral Sb (space group R-3m), orthorhombic S₈ (space group Fddd) and solid Br₂ (space group Cmce)."]}}, {"method": "MS2", "program": "VASP 6.6.1", "values": {"formation energy": -1.405}, "volume_above_measured_percent": 1.6}, {"method": "r²SCAN", "program": "our DFT code", "values": {"formation energy": -1.525, "cohesive energy": 4.03}, "volume_above_measured_percent": 3.9, "vCPU_hours": 1.4, "longest_run": "Our DFT code, r²SCAN relaxation (48 atoms, 12 k-points, 8 steps): 1.8 min on 16 vCPUs (Intel Xeon)"}, {"method": "r²SCAN", "program": "VASP 6.6.1", "values": {"formation energy": -1.528, "cohesive energy": 4.02}, "volume_above_measured_percent": 3.9}, {"method": "r²SCAN+D3", "program": "our DFT code", "values": {"formation energy": -1.532}, "volume_above_measured_percent": -0.7, "vCPU_hours": 0.96, "longest_run": "Our DFT code, r²SCAN+D3 relaxation (48 atoms, 36 k-points, 2 steps): 49 s on 16 vCPUs (Intel Xeon)"}, {"method": "r²SCAN+D4", "program": "our DFT code", "values": {"formation energy": -1.531}, "volume_above_measured_percent": 0.5, "vCPU_hours": 1.2, "longest_run": "Our DFT code, r²SCAN+D4 single point with band energies (48 atoms, 12 k-points, bands at 37 k-points): 94 s on 16 vCPUs (Intel Xeon)"}, {"method": "r²SCAN+rVV10", "program": "our DFT code", "values": {"formation energy": -1.527, "cohesive energy": 4.22}, "volume_above_measured_percent": -0.9, "vCPU_hours": 1.3, "longest_run": "Our DFT code, r²SCAN+rVV10 relaxation (48 atoms, 36 k-points, 2 steps): 79 s on 16 vCPUs (Intel Xeon)"}, {"method": "SCAN", "program": "VASP 6.6.1", "values": {"formation energy": -1.488}, "volume_above_measured_percent": 2.5}, {"method": "r²SCAN+rVV10, corrected for spin–orbit coupling", "program": "our DFT code", "structure_from": "r²SCAN+rVV10", "spin_orbit_shift_from": {"formation energy": "r²SCAN+rVV10+SOC in our DFT code"}, "values": {"formation energy": -1.522}, "vCPU_hours": 0.73, "longest_run": "Our DFT code, r²SCAN+rVV10+SOC single point with band energies (48 atoms, 9 k-points, bands at 14 k-points): 2.8 min on 16 vCPUs (Intel Xeon)"}, {"method": "r²SCAN, corrected for spin–orbit coupling", "program": "our DFT code", "structure_from": "r²SCAN", "spin_orbit_shift_from": {"formation energy": "r²SCAN+SOC in our DFT code"}, "values": {"formation energy": -1.52}, "vCPU_hours": 0.4, "longest_run": "Our DFT code, r²SCAN+SOC single point with band energies (48 atoms, 9 k-points, bands at 15 k-points): 89 s on 16 vCPUs (AMD EPYC)"}], "hybrid functionals": [{"method": "HSE06", "program": "our DFT code", "values": {"formation energy": -1.473}, "volume_above_measured_percent": 7.6, "vCPU_hours": 4.9, "longest_run": "Our DFT code, HSE06 single point with band energies (48 atoms, 4 k-points, bands at 2 k-points): 2.1 min on 32 vCPUs (Intel Xeon)"}, {"method": "HSE06", "program": "VASP 6.6.1", "values": {"formation energy": -1.477}, "volume_above_measured_percent": 6.9}, {"method": "HSE06+D3", "program": "our DFT code", "values": {"formation energy": -1.501}, "volume_above_measured_percent": -6.4, "vCPU_hours": 5.1, "longest_run": "Our DFT code, HSE06+D3 relaxation (48 atoms, 4 k-points, 8 steps): 6.2 min on 32 vCPUs (Intel Xeon)"}, {"method": "HSEsol", "program": "our DFT code", "values": {"formation energy": -1.487}, "volume_above_measured_percent": -2.2, "vCPU_hours": 26, "longest_run": "Our DFT code, HSEsol relaxation (48 atoms, 4 k-points, 9 steps): 39 min on 32 vCPUs (AMD EPYC)"}, {"method": "PBE0", "program": "our DFT code", "values": {"formation energy": -1.495}, "volume_above_measured_percent": 7.4, "vCPU_hours": 4.7, "longest_run": "Our DFT code, PBE0 relaxation (48 atoms, 4 k-points, 9 steps): 4.0 min on 32 vCPUs (AMD EPYC)"}, {"method": "r²SCAN0", "program": "our DFT code", "values": {"formation energy": -1.617}, "volume_above_measured_percent": 4.4, "vCPU_hours": 6.0, "longest_run": "Our DFT code, r²SCAN0 relaxation (48 atoms, 4 k-points, 7 steps): 6.8 min on 32 vCPUs (Intel Xeon)"}, {"method": "r²SCANh", "program": "our DFT code", "values": {"formation energy": -1.564}, "volume_above_measured_percent": 4.3, "vCPU_hours": 6.2, "longest_run": "Our DFT code, r²SCANh relaxation (48 atoms, 4 k-points, 6 steps): 6.9 min on 32 vCPUs (Intel Xeon)"}, {"method": "HSE06, corrected for spin–orbit coupling", "program": "our DFT code", "structure_from": "HSE06", "spin_orbit_shift_from": {"formation energy": "r²SCAN+SOC in our DFT code"}, "values": {"formation energy": -1.469}, "vCPU_hours": 2.9, "longest_run": "Our DFT code, HSE06+SOC single point with band energies (48 atoms, 4 k-points, bands at 1 k-point): 9.0 min on 16 vCPUs (AMD EPYC)"}]}, "without_a_value": [{"methods": ["B3LYP in our DFT code"], "why": "It ran, and gave no value of this that we count. Its report says: Elemental Sb couldn't be calculated in B3LYP, so there is no formation energy."}, {"methods": ["AM05 in VASP"], "why": "It ran, and gave no value of this that we count. Its report says: Elemental S couldn't be calculated in AM05, so there is no formation energy."}, {"methods": ["r²SCAN in ABINIT"], "why": "It gave no result. It was stopped before it finished."}, {"methods": ["r²SCAN-L in VASP"], "why": "Our set-up doesn't run it."}, {"methods": ["OFR2 in VASP"], "why": "Our set-up doesn't run it."}]}